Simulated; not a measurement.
{"formula": "Ti4SnSiC2", "space_group": "P-6m2", "property": "optical response and colour of a metal", "method": {"name": "r²SCAN", "program": "dft", "known_error": "In our tests on 21 metals, its reflectance near 633 nm missed the measured one by 4 percentage points in the median, but by 19 to 28 in copper, TiN and AuAl₂, and in an earlier test by 38 in VN."}, "notes": ["The spectrum is that of independent particles, without local fields or spin–orbit coupling. The free electrons' damping isn't calculated, but taken as 0.1 eV. The transitions between bands are smeared by 0.1 eV, and their lifetimes, which would smooth peaks and dips, are left out.", "A reflectance is a flat surface's at normal incidence, and the colour is that of its mirror reflection in daylight. They and ε are means over polarisations. The film is free-standing and has that mean ε, and the sunlight is AM1.5G. The sphere is far smaller than the wavelength, and a value for a range is a mean over photon energy.", "The lowest plasmon is taken as the first energy at which ε₁ rises through zero with an ε₂ under 2, or under 5 if that zero is sharp. The strongest peak of energy loss can lie far higher. Over 8 eV ε₁ often grazes zero, so the plasmon can be many eV wide, and another zero could have counted. Its energy hasn't been tested against measurement."], "values": {"unscreened_plasma_energy_of_free_electrons_eV": 4.22, "least_unscreened_plasma_energy_over_polarisations_eV": 2.91, "polarisation_of_plasmon_and_onset": "across c", "lowest_plasmon_eV": 16.52, "interband_onset_eV": null, "reflectance_percent": {"450 nm": 47, "550 nm": 49, "633 nm": 46, "650 nm": 46}, "permittivity_at_633_nm": {"ε1": 6.6, "ε2": 17}, "interband_ε2": {"0.5 eV": 41, "0.75 eV": 28, "1 eV": 28, "1.25 eV": 21, "1.5 eV": 19, "2 eV": 17, "3 eV": 15, "5 eV": 12}, "colour_CIELAB": {"L*": 75, "a*": -2, "b*": 0, "C*": 2}, "sunlight_absorbed_by_an_opaque_piece_percent": 47, "daylight_through_a_10_nm_film_percent": 24, "width_of_hyperbolic_range_eV": 0.0, "absorption_of_a_small_sphere_in_water_um2_per_um3": {"400 to 700 nm": 12, "700 to 1350 nm": 6.5}, "mean_interband_ε2_from_800_to_2500_nm": 26}, "structure": {"cell": {"a": 3.108, "c": 13.261}, "sites": [["Ti", "2g", 0, 0, 0.3491], ["Ti", "2h", "1/3", "2/3", 0.1764], ["Sn", "1a", 0, 0, 0], ["Si", "1d", "1/3", "2/3", 0.5], ["C", "2i", "2/3", "1/3", 0.261]], "relaxed_in": "r²SCAN", "starting_structure": "a calculated one from the Open Quantum Materials Database"}, "ground_state": {"method": "r²SCAN", "program": "dft", "energy_above_hull_meV_per_atom": 48, "magnetic_order": "none"}, "notes_on_the_results": {"notes": ["The free electrons' plasma energy is 4.22 eV (4.7 across c and 2.9 along c). The plasmon is given for light polarised across c, where the crystal conducts best. That polarisation's ε₁ first rises through zero at 1.34 eV, but with an ε₂ of 23 that is too damped to count as a plasmon. The lowest zero that is sharp, or has little loss, is the plasmon at 16.52 eV.", "Up to 8 eV, the mean ε₂ of the transitions between bands has a local peak of 18 at 3.6 eV. For light polarised across c, the ε₂ of the transitions between bands is already over 1 at 0.3 eV, the lowest energy that is looked at, so no onset is given. A clear window, in which it stays under 1 just above the plasmon, is looked for only where the plasmon lies under 5 eV.", "At 633 nm, depending on the polarisation, it reflects 49% across c and 40% along c, a contrast of 8 points by the unrounded values.", "Between 0.5 and 5 eV, a small sphere of it in water absorbs with its most prominent peak at 3.12 eV, where its cross-section for each volume is 20 μm² per μm³ and ε is 2.4 + 14i for the polarisation that absorbs most. By 5 eV that cross-section has risen further, to 40. The sphere's plasmon needs ε₁ near −3.5 and a small ε₂.", "From 4.60 eV to 5.43 eV, ε₁ is negative for one polarisation and positive for another, and that is the widest of several such stretches. But to count as hyperbolic it has to be larger in size than ε₂ in both, and no such range is 0.05 eV wide. Within that stretch it comes nearest at 5.05 eV, where ε is −3.9 + 12i across c and 4.6 + 14i along c."]}, "run_times": {"this_property": ["r²SCAN single point with independent-particle optics (8 atoms, 784 k-points, 94 bands, k·p interpolation between the k-points): 72 s on 4 vCPUs (AMD EPYC)."]}}